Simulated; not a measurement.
{"material": "Fm-3m Ac(111) on Pm-3m NdHg(111)", "family": "joints between two conductors", "design": {"substrate": "NdHg", "film": "Ac", "fit": 1}, "method": "One abrupt interface between two stoichiometric slabs in vacuum, at 0 K, with the film strained to the substrate. Indices are on the axes of each space group's standard setting. Each crystal was relaxed beforehand in r²SCAN+rVV10 in VASP. The learned potential PET-MAD ranked its faces and endings, and with D3 chose the arrangement, and but for magnetic metals and some other magnets set the film's thinning and inner displacements and each slab's far face, which DFT holds as they are. r²SCAN+rVV10 in our DFT code (PAW, 480 eV, dipole correction) relaxed up to 6 Å on each side of the interface, and the same atoms of each slab alone, for up to three pairs of endings. The values are those of the pair with the highest work of separation less the cost of its two cuts, which is the potential's less what the bare slabs gain in DFT.", "check_against_measurements": {"summary": "The works were compared with published values for 30 pairs. The 6 pairs of solid elements, whose values rest on estimated surface energies, were 0.27 J/m² off (root mean square), but the 24 of a metal on a carbide, nitride or boride, mostly measured as liquid drops and then raised by 28% (the median by which the solid metals' calculated surface energies exceed their liquids' measured surface tensions), were 1.3 J/m² too high on average, and their differences hardly beat predicting none (1.15 against 1.26 J/m²). The work functions of 41 faces, nearly all of elements, were 0.31 eV off, and 0.11 eV too low on average. Works between other compounds, and the distance, are unchecked. About a fifth of the library was added after this comparison: most of its magnets, ordered alloys and semimetals, every crystal of over 24 atoms, and those with Pr, Nd or a noble gas.", "properties": {"work of separation": {"bar": "missed, with an error in a change of 1.18 J/m², against a bar of 0.45 and 1.44 for predicting no change", "least_change_taken_as_resolved": "1.45 J/m²"}, "contact potential": {"bar": "missed, with an error in a change of 0.41 eV, against a bar of 0.30 and 0.82 for predicting no change", "least_change_taken_as_resolved": "0.45 eV"}}}, "warnings": ["The 4f electrons of Nd are held in the core, as for a trivalent atom, by pslibrary's PAW files with an added f projector that was set by agreement with VASP.", "Nothing tests how far the two crystals would react in time, or whether this interface could be grown. Other faces, endings or oxygen contents can give very different values."], "substrate": {"formula": "NdHg", "space_group": "Pm-3m", "lattice_lengths_A": [3.8, 3.8, 3.8], "face": "(111)", "cells_in_the_ending": 1, "outer_planes_before_relaxing": "Hg, Nd at 1.1 Å, Hg at 2.2 Å", "on_the_relaxed_bare_face": "each element's outermost atom lies at a depth of 0.0 Å for Hg and 0.9 Å for Nd", "bare_work_function_eV": 3.71}, "film": {"formula": "Ac", "space_group": "Fm-3m", "lattice_lengths_A": [5.657, 5.657, 5.657], "face": "(111)", "cells_in_the_ending": 1, "outer_planes_before_relaxing": "Ac, Ac at 3.3 Å", "note": "The lattice lengths are the unstrained crystal's, and the bare levels the strained film's.", "bare_work_function_eV": 3.13}, "fit": "7 cells of Ac(111) on 4 of NdHg(111), with [3-1-2] along [10-1], in 100.0 Å² and 76 atoms; the film is strained by +1.6% and +1.6% in the plane and −0.7% along its normal", "values": {"work_of_separation_J_per_m2": 1.65, "shortest_distance_across_A": 3.13, "contact_potential_eV": -0.59}, "standard_errors": {}, "definitions": {"work_of_separation_J_per_m2": "The energy to part the interface into two relaxed slabs, with the film still strained.", "shortest_distance_across_A": "The shortest distance between an atom of the substrate and one of the film.", "contact_potential_eV": "The film's work function less the substrate's, on the bare faces that join."}, "search": ["the learned potential PET-MAD, with D3's dispersion, relaxed 32 placings of 2 pairs of endings, and has a work of separation of 1.80 J/m² for this one", "NdHg ends, before relaxing and in one cell of its face, in Hg, Nd at 1.1 Å, Hg at 2.2 Å", "the potential has no spin, and was given La in place of Nd"], "other_endings": ["in the same DFT with NdHg ending in Nd, Hg at 1.1 Å, Nd at 2.2 Å, which ranks 0.18 J/m² behind: contact potential +0.47 eV and work of separation 1.44 J/m², with a bare work function of 2.66 eV for NdHg and Ac–Nd nearest across (its joined cell's furthest atom, of Ac, moved 2.92 Å; less sure, for a rearranged joined cell)"], "bonding": "shortest distance across 3.13 Å (Ac–Hg, the film's atom first); contacts within 1.17 times their covalent radii and 0.7 Å of both atoms' shortest: Ac–Hg 13.0 per nm² at 3.13–3.74 Å, Ac–Nd 6.0 per nm² at 3.70–4.15 Å", "structure": {"cell_A": [[10.748, 0.0, 0.0], [-5.374, 9.308, 0.0], [0.0, 0.0, 38.4]], "symbols": "Nd Hg Nd Hg Nd Hg Nd Hg Nd Hg Nd Hg Nd Hg Nd Hg Nd Hg Nd Hg Nd Hg Nd Hg Nd Hg Nd Hg Nd Hg Nd Hg Nd Hg Nd Hg Nd Hg Nd Hg Nd Hg Nd Hg Nd Hg Nd Hg Ac Ac Ac Ac Ac Ac Ac Ac Ac Ac Ac Ac Ac Ac Ac Ac Ac Ac Ac Ac Ac Ac Ac Ac Ac Ac Ac Ac", "substrate_atoms": 48, "positions_from_the_learned_potential_A": [[5.37, 9.29, 7.33], [-0.01, 3.09, 8.2], [2.68, 1.54, 9.51], [5.37, 9.31, 10.58], [-0.0, 3.1, 11.85], [2.69, 1.55, 13.0], [-0.0, 0.0, 14.1], [0.08, 3.07, 15.25], [2.78, 1.47, 16.37], [-0.01, 0.03, 17.46], [-0.48, 3.11, 18.61], [2.38, 2.13, 19.6], [8.05, 4.64, 7.33], [-2.7, 7.74, 8.2], [-0.01, 6.2, 9.51], [8.06, 4.65, 10.58], [-2.69, 7.76, 11.85], [-0.0, 6.21, 13.0], [-2.69, 4.65, 14.1], [-2.74, 7.71, 15.22], [0.01, 6.21, 16.25], [-2.75, 4.99, 17.53], [-2.47, 8.2, 18.58], [0.03, 6.25, 19.49], [-0.01, 9.29, 7.33], [5.37, 3.09, 8.2], [8.05, 1.54, 9.51], [-0.0, 9.31, 10.58], [5.37, 3.1, 11.85], [8.06, 1.55, 13.0], [5.37, 0.0, 14.1], [5.37, 3.11, 15.14], [8.08, 1.65, 16.35], [0.35, 9.19, 17.59], [5.4, 3.1, 18.53], [7.78, 0.99, 19.6], [2.68, 4.64, 7.33], [2.68, 7.74, 8.2], [5.37, 6.2, 9.51], [2.69, 4.65, 10.58], [2.69, 7.76, 11.85], [5.37, 6.21, 13.0], [2.69, 4.65, 14.1], [2.68, 7.84, 15.23], [5.28, 6.19, 16.36], [2.45, 4.43, 17.54], [3.0, 7.33, 18.6], [6.05, 6.18, 19.62], [1.6, 8.0, 31.07], [0.08, 6.23, 28.0], [2.26, 5.7, 24.98], [1.72, 7.83, 21.96], [-2.24, 6.67, 31.07], [6.99, 4.9, 28.0], [-1.5, 4.51, 24.98], [-2.23, 6.81, 21.93], [0.83, 4.01, 31.07], [-0.68, 2.24, 28.0], [1.76, 1.58, 24.59], [0.59, 3.94, 21.94], [4.67, 5.34, 31.07], [3.15, 3.57, 28.0], [5.43, 3.07, 24.9], [4.08, 4.86, 21.72], [7.74, 2.68, 31.07], [6.22, 0.91, 28.0], [8.54, 0.69, 24.57], [7.58, 3.34, 21.72], [0.06, 0.02, 31.07], [3.92, 7.56, 28.0], [5.92, 6.98, 24.56], [-5.34, 9.31, 21.13], [3.9, 1.35, 31.07], [-2.99, 8.89, 28.0], [-0.67, 8.36, 24.97], [4.51, 1.05, 21.7]], "relaxed_positions_A": [[5.37, 9.29, 7.33], [-0.01, 3.09, 8.2], [2.68, 1.54, 9.51], [5.37, 9.31, 10.58], [-0.0, 3.1, 11.85], [2.69, 1.55, 13.0], [0.0, 0.0, 14.1], [0.09, 3.07, 15.13], [2.77, 1.51, 16.19], [0.03, 0.01, 17.36], [-0.4, 3.12, 18.42], [2.43, 2.0, 19.29], [8.05, 4.64, 7.33], [-2.7, 7.74, 8.2], [-0.01, 6.2, 9.51], [8.06, 4.65, 10.58], [-2.69, 7.76, 11.85], [0.0, 6.21, 13.0], [-2.69, 4.65, 14.1], [-2.75, 7.7, 15.13], [0.03, 6.19, 16.15], [-2.75, 4.96, 17.39], [-2.46, 8.11, 18.39], [0.03, 6.26, 19.37], [-0.01, 9.29, 7.33], [5.37, 3.09, 8.2], [8.05, 1.54, 9.51], [-0.0, 9.31, 10.58], [5.37, 3.1, 11.85], [8.06, 1.55, 13.0], [5.37, 0.0, 14.1], [5.38, 3.11, 15.08], [8.08, 1.65, 16.2], [0.31, 9.19, 17.4], [5.42, 3.11, 18.45], [7.8, 1.05, 19.3], [2.68, 4.64, 7.33], [2.68, 7.74, 8.2], [5.37, 6.2, 9.51], [2.69, 4.65, 10.58], [2.69, 7.76, 11.85], [5.37, 6.21, 13.0], [2.69, 4.65, 14.1], [2.67, 7.86, 15.12], [5.29, 6.19, 16.18], [2.46, 4.45, 17.44], [2.91, 7.41, 18.41], [5.92, 6.26, 19.28], [1.44, 7.92, 31.29], [-0.08, 6.15, 28.22], [2.28, 5.69, 25.0], [1.72, 7.96, 21.91], [-2.4, 6.59, 31.29], [6.83, 4.82, 28.22], [-1.52, 4.42, 24.95], [-2.3, 6.61, 21.81], [0.67, 3.93, 31.29], [-0.84, 2.16, 28.22], [1.58, 1.73, 24.87], [0.93, 3.99, 21.75], [4.51, 5.26, 31.29], [3.0, 3.49, 28.22], [5.37, 3.08, 25.01], [4.54, 5.11, 21.88], [7.58, 2.6, 31.29], [6.07, 0.83, 28.22], [8.44, 0.44, 24.94], [7.82, 2.84, 21.86], [-0.1, -0.06, 31.29], [3.76, 7.48, 28.22], [6.09, 7.07, 24.91], [-5.3, 9.3, 21.09], [3.74, 1.27, 31.29], [-3.15, 8.81, 28.22], [-0.75, 8.34, 24.98], [4.22, 1.12, 21.75]], "largest_force_eV_per_A": 0.064}, "run_times": ["structure search with the learned potential PET-MAD and D3 (76 atoms): 114 s on 16 vCPUs (AMD EPYC).", "r²SCAN+rVV10 relaxation of a slab in our DFT code, 4 runs (28 to 76 atoms): 132 to 4,165 s each on 16 vCPUs (AMD EPYC, Intel Xeon).", "r²SCAN+rVV10 single point of a slab in our DFT code, 2 runs (76 atoms): 212 to 227 s each on 60 vCPUs (AMD EPYC).", "r²SCAN+rVV10 relaxation of a slab in our DFT code, 2 runs (48 atoms): 77 to 103 s each on 16 vCPUs (AMD EPYC).", "r²SCAN+rVV10 single point of a slab in our DFT code, 2 runs (48 atoms): 74 to 109 s each on 16 vCPUs (AMD EPYC).", "r²SCAN+rVV10 single point of a slab in our DFT code (28 atoms): 129 s on 16 vCPUs (AMD EPYC).", "a step, with no result as it stopped with an error, 4 runs: 5 to 8 s each on 16 vCPUs (AMD EPYC, Intel Xeon)."]}